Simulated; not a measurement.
{"film": "amorphous In–Ga–Mg oxide (In:Ga:Mg = 1:1:1)", "defect": "one H in an oxygen vacancy", "series": "Single H atoms in oxygen vacancies in amorphous In–Ga–Mg oxide (In:Ga:Mg = 1:1:1), from site to site", "method": "Plane-wave PAW DFT in our DFT code, at the one k-point (¼, ¼, ¼) and at the film's own fixed lattice. r²SCAN found the structures, with the middle of a smooth cutoff at 330 eV in the searches and then at 540 eV. HSE06, DD-PBE0 and HISS are single points at those structures, at 510 eV. DD-PBE0 has 1/ε∞ = 0.3 of exact exchange, by the film's calculated ε∞, and HISS is a double range-separated hybrid. An even number of electrons was relaxed without spin, and then tested for a lower magnetic state in r²SCAN, but in the hybrids only at saddles with a narrow gap. \"HSE06, relaxed\" is no single point, but has each structure converged again in HSE06. At each charge DFT relaxed starting structures about the site, and for a full shell that stayed there a learned potential proposed more. The lowest form at the site was taken, which needn't be the lowest in the cell. Where hops were searched, it then settled, step by step, into any lower minimum that it reaches with its electrons kept, either over less than 0.2 eV or, if that minimum is no hop away, by a way no higher than its lowest hop. Values are for the settled form unless they say otherwise. Only forms with the H on metal were searched, and a hydroxyl beside trapped electrons may lie lower, as one did by 1.1 eV in r²SCAN in a cell of amorphous SnO₂. Further electrons count as the defect's if a metal within 4.2 Å of the H has a good share of them, so their trap may be a new bond beside it. Some starts at −1 moved metals, an O or the H by 1 to 3 Å to make room for one, and how fast such a form arises is unknown. The learned potential followed up only the first round of those starts, and only where that gave a new or lower form. A formation energy has the Fermi level at the conduction edge, counts O from ½O₂ and H from ½H₂ at rest, and has Kumagai and Oba's correction for a charge's images. A level (q/q′) is the Fermi level at which those charges tie. Levels are counted from the same method's conduction edge in the perfect cell, with its atoms at rest, so a negative one is in the gap and a positive one in the band. That edge is at Γ, from a 2×2×2 mesh. Electrons that spread over more than a quarter of the atoms are the band's, and give no value. Atoms' shares and charges, lengths and harmonic wavenumbers are r²SCAN's. A free energy adds the ideal gas and three modes for each atom that comes or goes, and no other change in the film's vibrations or edges. To see whether the glass itself had relaxed, each full shell's form was undone, with any missing O put back in the best of up to 25 holes. A form one hop away wasn't, and may include such a gain. It's the end of one of the lowest few hops, and others may end lower. A metal counts as bonded to O and to H within 2.65 and 2.45 Å for In, 2.35 and 2.2 Å for Ga and 2.65 and 2.45 Å for Mg. A bond to O is broken or made if it passes that by 0.15 Å on both sides. Coordinates are in Å from the O, the vacant site, the H or the middle of two H.", "film's_making": "The film is modelled by 6 cubic and periodic cells of 154 atoms, with no surface and no hydrogen of their own. They're fully oxidised (In at +3, Ga at +3, Mg at +2), so no cation dopes them, and they have no carriers. A learned potential cooled each from a melt, at 30 K/ps from 1,900 to 700 K, at no pressure. Its cations began mixed at random, and cells so small can't show whether they would separate. r²SCAN relaxed the cells to zero pressure, though a cube keeps a shear stress, mostly of 1 to 2 GPa, and aged them: it put a vacancy (neutral, and +2) or a proton at each O, or a hydride beside each metal atom, relaxed, undid that and relaxed again, and kept forms that were over 0.04 eV lower with no O–O or metal–metal bond. A wider search can still find lower ones. A sputtered or ALD film isn't made so, and its structure may differ.", "known_errors": "A random sample of defects was repeated, across some tens of amorphous oxides of In or Sn with various other cations. At the same structures, 34 r²SCAN levels differed in VASP by 0.03 eV, and 70 formation energies by 0.05 (root mean squares; 2 and 4% of the gap). From each method's conduction edge, 136 levels lay on average 0.53 eV higher in r²SCAN than in the RPA with G₀W₀'s edge, and 0.38 higher in HSE06 (20 and 14% of G₀W₀'s gap). DD-PBE0's and HISS's differed from the RPA's by 2 and 4% of it (root mean squares), though their gaps are 19 and 23% wider. None of those was a one-electron level, or that of a hydroxyl's own search. The following tests are of the same methods in amorphous In–Ga–Zn oxides, and not in this film. At 34 sites r²SCAN's search was repeated with twice the effort and another seed. Of their 60 forms, 49 kept their energy within 0.05 eV. Seven came out lower, by up to 0.4 eV (about 30% of r²SCAN's gap), and four higher, by up to 0.75. Forms in five compositions were relaxed again in cells eight times as large, in r²SCAN at the lower cutoff and with no new search. Some bare vacancies then gave their electrons to the band, and fell by 0.4 to 1.5 eV (30% of r²SCAN's gap or more), so the small cell can hold forms that a film wouldn't. They were all three neutral ones whose filled level lay within 0.3 eV of the conduction edge, three of 13 from there to 0.7, and seven of nine at +1 within 0.6, but none of 13 deeper forms. With electrons kept at the defect, 39 levels moved by 0.05 eV (root mean square; 4% of that gap), and 81 formation energies by 0.06, but 20 others, in which more than five atoms move over 0.5 Å, by 0.18 (15%). Those tests were made before starts that rearrange the film were added at −1. With about twice the starts, that form's energy then stayed within 0.05 eV at 11 of 16 sites, fell at two, by up to 0.7 eV (about half of r²SCAN's gap), and rose at three, by up to 0.5. In cells eight times as large, 20 forms with two electrons trapped beside one H were relaxed again too. Five of the nine whose filled level lay over r²SCAN's conduction edge or within 0.3 eV of it gave them to the band, but none of 11 deeper ones. With their electrons kept, their levels moved by 0.05 eV (root mean square; 3% of r²SCAN's gap).", "lab_check": "Nothing that this method gives for defects in this film has been checked against measurements. Against six measured amorphous oxides with Sn or Mg, HSE06's gaps were on average 31% too narrow, and HISS's and DD-PBE0's 12 and 15% off (root mean squares). What follows is of the same method in oxides of In, Ga and Zn alone. We found no measured thermodynamic level or formation energy of this defect in an amorphous film, so those and their trends with composition are unchecked. In crystalline ZnO, r²SCAN makes H on an O site a shallow donor, as is observed. Five of hydrogen's harmonic wavenumbers in crystalline ZnO and In₂O₃ were 5.3% from measured ones in r²SCAN (root mean square, with the stretches' anharmonicity taken out), which just misses our bar of 5%. This defect's two were 8% low and 5% high. HSE06's gap of amorphous InGaZnO₄ is 21% under measured ones, and DD-PBE0's and HISS's are 8 to 9% over.", "cell": {"atoms": "In22 Ga22 Mg22 O88", "side_Å": 12.43, "film's_density_g/cm³": 5.2}, "site": "cell 1, site 132 (In2Mg), an O that was chosen at random, apart from its cell's others", "that_O_in_the_perfect_film": {"its_metals_(and_how_many_O_each_has)": "Mg at 2.07 Å (5 O), In at 2.07 Å (5 O), In at 2.12 Å (5 O)", "Bader_charge_e": -1.39, "electron's_potential_energy_over_the_mean_at_O_eV": 0.51, "atoms_within_3.5_Å_xyz": "O 0.00 0.00 0.00; Mg 0.70 1.94 0.14; In -1.86 0.34 0.85; In -0.62 -0.08 -2.03; Mg 1.15 -2.44 0.86; O 2.61 1.20 0.12; O -2.48 0.95 -1.13; O -1.12 2.53 0.98; O 1.39 0.16 -2.62; Ga 2.64 0.28 1.67; O -1.47 -2.04 -1.99; O -0.46 -3.32 0.27; O 1.44 0.95 2.91; O 0.49 2.90 -1.68; O -1.71 0.46 2.89; O -2.85 -1.53 1.06; O 2.80 -1.50 1.36"}, "cell's_gap_eV": {"r²SCAN": 2.1, "HSE06": 3.09, "DD-PBE0": 4.25, "HISS": 3.97, "HSE06, relaxed": 3.17}, "calculated_static_permittivity_in_the_correction": 12.0, "charges": [{"charge": "+1", "starting_structures": "28", "hydrogen_is": "H on metal", "hydrogen": [{"nearest_O_Å": 2.628, "its_metals": "In at 1.92 Å (4 O), Mg at 2.19 Å (4 O), In at 2.29 Å (5 O)", "Bader_charge_e": -0.56}], "from_the_chosen_site_Å": 0.32, "film's_change": {"furthest_move": "O by 0.48 Å", "bonds_broken": "1 Ga–O", "bonds_made": "1 In–O"}, "atoms_within_3.5_Å_xyz": "H 0.00 0.00 0.00; In -0.43 -0.17 -1.87; Mg 0.95 1.95 0.29; In -2.01 0.38 1.04; O -2.27 0.83 -1.04; O -0.89 2.39 1.06; O 1.64 0.01 -2.36; O 2.74 1.06 0.40; O -1.18 -2.14 -1.89; O -2.56 -1.68 1.14; O 0.74 2.80 -1.54; O -1.35 0.32 2.98; Mg 1.58 -2.74 0.96; O -0.12 -3.41 0.36", "H's_wavenumbers_cm⁻¹": [1204, 820, 723], "formation_energy_eV": {"r²SCAN": 3.56, "HSE06": 3.52, "DD-PBE0": 3.99, "HISS": 4.0, "HSE06, relaxed": 3.57}, "of_which_the_images'_correction_in_r²SCAN_eV": 0.13, "a_lower_form_one_hop_away": {"hop": "from H on metal to a hydroxyl", "barrier_in_r²SCAN_eV": 1.1, "formation_energy_eV": {"r²SCAN": 3.31, "HSE06": 3.14, "DD-PBE0": 3.67, "HISS": 3.78, "HSE06, relaxed": 3.21}}, "to_add_for_a_free_energy_eV": {"for its O, against 0.2 bar of O₂": {"100 °C": -0.39}, "for its H, against 0.05 bar of H₂": {"100 °C": 0.29, "250 °C": 0.41}, "note": "Those two gases can't be in equilibrium together. In H₂, water sets a far lower potential for O, which wasn't calculated."}}, {"charge": "0", "starting_structures": "11, of which 8 gave electrons to the conduction band", "hydrogen_is": "H on metal", "hydrogen": [{"nearest_O_Å": 2.673, "its_metals": "In at 1.88 Å (4 O), In at 1.93 Å (3 O), Mg at 2.13 Å (4 O)", "Bader_charge_e": -0.48}], "trapped_electrons": {"of_the_highest_filled_level": "In with 3 O has 30% (and gains 0.66 e)"}, "from_the_chosen_site_Å": 0.48, "film's_change": {"furthest_move": "In by 1.70 Å", "move_over_0.5_Å": "2 In, 1 Ga, 2 O and 1 Mg", "bonds_broken": "4 In–O, 2 Ga–O and 1 Mg–O", "bonds_made": "1 In–O, 1 Ga–O and 1 Mg–O"}, "trapped_electrons'_Kohn–Sham_level_eV": {"r²SCAN": -0.3, "HSE06": -0.82, "DD-PBE0": -1.83, "HISS": -1.32, "HSE06, relaxed": -0.89}, "formation_energy_eV": {"r²SCAN": 5.15, "HSE06": 4.82, "DD-PBE0": 4.82, "HISS": 5.0, "HSE06, relaxed": 4.83}}, {"charge": "−1", "starting_structures": "72, of which 33 gave electrons to the conduction band, 7 trapped their charge elsewhere in the film and 4 went to another place or bonding", "hydrogen_is": "H on metal", "hydrogen": [{"nearest_O_Å": 2.77, "its_metals": "In at 1.80 Å (4 O), Mg at 2.24 Å (4 O)", "Bader_charge_e": -0.51}], "trapped_electrons": {"of_the_highest_filled_level": "In with 3 O has 21% (and gains 0.67 e), In with 5 O has 15% (and gains 0.41 e)", "closest_of_those_metals": "In–In at 2.81 Å, against 4.21 in the perfect film"}, "from_the_chosen_site_Å": 0.23, "film's_change": {"furthest_move": "In by 1.16 Å", "move_over_0.5_Å": "1 In", "bonds_broken": "1 In–O"}, "atoms_within_3.5_Å_xyz": "H 0.00 0.00 0.00; In -1.71 0.28 0.47; Mg 0.68 2.13 -0.09; O 2.47 1.24 -0.03; Mg 1.18 -2.51 0.74; O 1.41 0.21 -2.54; O -1.08 2.61 0.75; Ga 2.57 0.32 1.52; O -2.60 1.15 -1.21; O -1.75 0.48 2.55; O 1.36 1.02 2.71; O -0.47 -3.28 0.10; In -0.46 -0.61 -3.24; O 2.76 -1.45 1.17; O -1.60 -2.05 -2.08; O -2.88 -1.47 0.81", "H's_wavenumbers_cm⁻¹": [1567, 674, 563], "trapped_electrons'_Kohn–Sham_level_eV": {"r²SCAN": -0.49, "HSE06": -1.06, "DD-PBE0": -2.06, "HISS": -1.53, "HSE06, relaxed": -1.16}, "formation_energy_eV": {"r²SCAN": 4.2, "HSE06": 3.75, "DD-PBE0": 3.32, "HISS": 3.76, "HSE06, relaxed": 3.7}, "of_which_the_images'_correction_in_r²SCAN_eV": 0.1, "to_add_for_a_free_energy_eV": {"for its O, against 0.2 bar of O₂": {"100 °C": -0.39}, "for its H, against 0.05 bar of H₂": {"100 °C": 0.29}, "note": "Those two gases can't be in equilibrium together. In H₂, water sets a far lower potential for O, which wasn't calculated."}}], "level_(+1/−1)_from_the_conduction_edge_eV": {"r²SCAN": 0.32, "HSE06": 0.12, "DD-PBE0": -0.34, "HISS": -0.12, "HSE06, relaxed": 0.06}, "that_level_with_the_lower_forms_one_hop_away_eV": {"r²SCAN": 0.45, "HSE06": 0.3, "DD-PBE0": -0.17, "HISS": -0.01, "HSE06, relaxed": 0.25}, "stable_charge_at_the_conduction_edge,_before_any_hop": {"r²SCAN": "+1", "HSE06": "+1", "DD-PBE0": "−1", "HISS": "−1", "HSE06, relaxed": "+1"}, "those_methods_agree_on_it": false, "formation_energy_of_this_site's_vacancy_with_no_H,_before_any_settling_elsewhere,_by_charge_eV": {"+2": {"r²SCAN": 4.07, "HSE06": 4.23, "DD-PBE0": 5.25, "HISS": 5.19, "HSE06, relaxed": 4.34}, "0": {"r²SCAN": 3.66, "HSE06": 3.35, "DD-PBE0": 3.4, "HISS": 3.67, "HSE06, relaxed": 3.35}}, "energy_of_filling_it_from_H₂,_for_each_H,_with_electrons_at_the_conduction_edge_eV": {"from charge 0 to +1": {"r²SCAN": -0.1, "HSE06": 0.17, "DD-PBE0": 0.59, "HISS": 0.33, "HSE06, relaxed": 0.22}, "from charge +2 to +1": {"r²SCAN": -0.52, "HSE06": -0.71, "DD-PBE0": -1.25, "HISS": -1.19, "HSE06, relaxed": -0.77}}, "notes": ["At charge 0, in r²SCAN, the highest filled level lies over the conduction edge or within 0.6 eV of it, so in a larger cell the band may take its electrons."], "note_on_the_runs": "A run of rough relaxations has up to four, with the time of all and the steps of the longest.", "run_times": ["rough r²SCAN relaxations of a search, in our DFT code, 41 runs (154 atoms): 51 to 2,495 s each on 4 vCPUs (AMD EPYC, Intel Xeon).", "relaxations with a learned potential, and not DFT, 2 runs (154 atoms): 6 to 8 s each on one shared H100.", "r²SCAN relaxation and single point, in our DFT code, 5 runs (154 atoms): 141 to 377 s each on 8 vCPUs (AMD EPYC, Intel Xeon).", "single points in HSE06, DD-PBE0, HISS, with the search for lower states, in our DFT code, 4 runs (154 atoms): 45 to 169 s each on one H100.", "HSE06 relaxation and single point, in our DFT code, 4 runs (154 atoms): 22 to 53 s each on one H100.", "r²SCAN force constants by finite differences, in our DFT code, 3 runs (154 atoms): 201 to 311 s each on 8 vCPUs (AMD EPYC, Intel Xeon).", "the molecule O₂ in each method, in our DFT code (2 atoms): 476 s on 8 vCPUs (Intel Xeon).", "the molecule H₂ in each method, in our DFT code (2 atoms): 104 s on 8 vCPUs (AMD EPYC).", "single points in r²SCAN, HSE06, DD-PBE0, HISS, with the search for lower states, in our DFT code (154 atoms): 129 s on one H100.", "single points in HSE06, with the search for lower states, in our DFT code (154 atoms): 35 s on one H100."]}